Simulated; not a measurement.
{"formula": "Na3NdSc2Te6", "space_group": "C2/m", "property": "point defect", "of": {"defect": "Sc on Nd's site"}, "method": {"name": "HSE06 supercell at one k-point, with the atoms held where r²SCAN+rVV10 left them after a search in PBEsol, and corrected for its size", "program": "VASP 6.6.1, with our DFT code for the band gap and the permittivities, and pydefect 0.10.1 for the correction"}, "notes": ["Charges from +2 to −2 were calculated, in a supercell of 48 atoms whose images lie 11.7 Å apart. There, at one mean-value k-point, away from Γ, VASP relaxed 14 defect structures with PBEsol, and then, with r²SCAN+rVV10, the best at each charge that the defect held. A relaxation stops, often at its first step in the second functional, once it is predicted to gain under 4 meV more in the first or 8 meV in the second, and that gain is counted. One that runs out of steps may have up to 50 meV left. The size correction (after Kumagai and Oba) uses a static permittivity of 10.4 to 19.8 by axis.", "Where Sc has a partly filled d or f shell, its levels are less sure, since its structures and spins come from semilocal functionals, and a hybrid too can misplace such a shell.", "An electron that might trap itself beside it wasn't sought. Only the nearest neighbours are listed, so longer bonds may be left out.", "The remaining notes are on the crystal's structure and ground state.", "Nd is calculated as trivalent, with its 4f electrons held in the core, so their moment and levels are left out. Its PAW file is pslibrary's, regenerated with an added f projector that was set by agreement with VASP.", "Without spin–orbit coupling, a narrow gap in r²SCAN+rVV10 of a compound of Sb, Te, Hg or Tl can be too wide as well as too narrow.", "With spin–orbit coupling a gap in r²SCAN+rVV10 is usually too narrow, so it needn't be nearer the real one than the gap without.", "The ground state's values with spin–orbit coupling are our DFT code's without it, plus the changes that VASP finds in r²SCAN, since our DFT code can't add it with our PAW files that hold 4f electrons in the core."], "caution": "The crystal's structure or ground state is in some doubt; see the notes after the results.", "structure": {"cell": {"a": 7.481, "b": 12.965, "c": 7.824, "beta": 108.7}, "sites": [["Na", "2a", 0, 0, 0], ["Na", "4g", 0, 0.3402, 0], ["Nd", "2d", 0, 0.5, 0.5], ["Sc", "4h", 0, 0.1679, 0.5], ["Te", "4i", 0.2237, 0, 0.7283], ["Te", "8j", 0.2468, 0.1761, 0.2702]], "relaxed_in": "r²SCAN+rVV10", "starting_structure": "a calculated one from the Alexandria database"}, "values": {"host_band_gap_eV": 1.52, "stable_charges": [0], "transition_levels": []}, "ground_state": {"method": "r²SCAN+rVV10", "program": "our DFT code", "energy_above_hull_meV_per_atom": 12, "magnetic_order_without_4f_moments": "none"}, "notes_on_the_results": {"notes": ["VASP then ran HSE06 on one of the defect's structures and on the perfect cell, with the atoms held. Those are the states that were stable in r²SCAN or might become so, with any other spin that lay lowest in PBEsol but that neither of the two could hold, and the hybrid hasn't tested any other charge. The valence-band top is the perfect cell's highest level, moved by r²SCAN's step from its k-point to the true top, and the gap of 1.5 eV is HSE06's by our DFT code. These values leave out spin–orbit coupling, which narrows the ground state's gap by 0.28 eV. The 4f electrons of Nd are held in the core, so any band edge, level or trapping that they would bring is left out.", "The defect is neutral at every Fermi level, with no level found in the gap. No positive state was found to be stable in the gap. No negative state was found to be stable in the gap.", "Counting from the valence-band top, the study from r²SCAN+rVV10's energies, in the same gap, has no level in the gap.", "At a charge of 0, it has 6 Te at 2.97 Å, where Nd had 6 Te at 3.14 Å.", "The remaining notes are on the crystal's structure and ground state.", "The ground state's band edges weren't searched for again with spin–orbit coupling, so its gap with that may be too wide."], "on_the_method": {"known_error": "This sort of defect wasn't checked systematically, but donors' levels deeper than 0.1 eV were 0.3 eV from measured ones on average, and anion vacancies' 0.5 eV."}}, "run_times": {"this_property": ["Our DFT code, r²SCAN single point, 2 runs (12 atoms): 13 s (3×3×3 k-mesh) and 31 s (108 k-points) on 4 vCPUs (Intel Xeon).", "Our DFT code, r²SCAN single point with band energies (12 atoms, 3×3×3 k-mesh, bands at 69 k-points): 12 s on 16 vCPUs (Intel Xeon).", "Our DFT code, r²SCAN single point with band energies, 3 runs (12 atoms): from 18 s (3×3×3 k-mesh, bands at 15 k-points) to 25 s (3×3×3 k-mesh, bands at 32 k-points) on 4 vCPUs (Intel Xeon), summing to 62 s.", "Our DFT code, HSE06 single point with band energies (12 atoms, 45 k-points, bands at 4 k-points): 3.9 min on 16 vCPUs (Intel Xeon).", "Our DFT code, r²SCAN DFPT Γ-point phonons, permittivity and Born charges with their ground state (12 atoms, 45 k-points, 96-point k-mesh for the field's response in a reduced basis): 13 min on 16 vCPUs (AMD EPYC).", "Our DFT code, r²SCAN DFPT permittivity and Born charges with their ground state (12 atoms, 180 k-points, 640-point k-mesh for the field's response in a reduced basis): 23 min on 16 vCPUs (Intel Xeon).", "pydefect, finite-size charge corrections, 11 runs: 2 to 3 s each on 4 vCPUs, summing to 26 s.", "Its runs, timed or not, include those on the perfect crystal, and the semilocal search for the defect's structures."]}}